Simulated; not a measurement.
{"formula": "Ti7WN8", "space_group": "Fm-3m", "property": "phonon-limited electrical resistivity", "method": {"name": "An attempt at harmonic phonons and their coupling to the electrons by linear response in r²SCAN, without spin–orbit coupling", "program": "dft", "known_error": "In our tests, several metals that have been made had an imaginary phonon in PBEsol, and of the 48 that didn't, three had one in r²SCAN."}, "values": {"resistivity_300K_microohm_cm": null}, "structure": {"cell": {"a": 8.484}, "sites": [["Ti", "4a", 0, 0, 0], ["Ti", "24d", 0, 0.25, 0.25], ["W", "4b", 0.5, 0.5, 0.5], ["N", "8c", 0.25, 0.25, 0.25], ["N", "24e", 0.247, 0, 0]], "relaxed_in": "r²SCAN", "starting_structure": "an ordered model of a disordered alloy, made by putting other elements into a structure from the Materials Project or the Crystallography Open Database and relaxing it with the learned potential PET-OMat"}, "ground_state": {"method": "r²SCAN", "program": "dft", "energy_above_hull_meV_per_atom": 53, "magnetic_order": "none"}, "notes_on_the_results": {"notes": ["No value is given. In r²SCAN it has an imaginary harmonic phonon, of 5.6i meV at Γ. The crystal may distort, or be held by its atoms' own motion, or the functional may be wrong. Over the three modes of that frequency, Ti has 54% of the atoms' mean square displacement, N 25% and W 22%. Of the mean square motion between Ti and its nearest neighbours (N), 25% is along the bonds and the rest across them. The run stops at the first phonon past about 2.5i meV, so any that it hadn't reached may be more strongly imaginary. Spin–orbit coupling is left out, which may matter with W."]}, "run_times": {"this_property": ["r²SCAN single point, 2 runs (16 atoms): 6 s (4×4×4 k-mesh) and 11 s (9×9×9 k-mesh) on 4 vCPUs (AMD EPYC).", "r²SCAN relaxation (16 atoms, 7×7×7 k-mesh, 4 steps): 4 s on 16 vCPUs (AMD EPYC).", "r²SCAN DFPT electron–phonon coupling with its ground state, Boltzmann resistivity and Eliashberg equations, stopped early after an imaginary phonon (16 atoms, 6×6×6 k-mesh, 2×2×2 q-mesh): 4.0 min on 60 vCPUs (AMD EPYC).", "Together these used 4.0 vCPU-hours."]}}